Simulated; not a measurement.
{"formula": "Ag2ZnSiSe4", "space_group": "I-4", "property": "second-order optical susceptibility", "method": {"name": "r²SCAN perturbation theory to third order, for the electrons at low frequency with the ions held", "program": "The DFT code, with our own scripts for the figures over directions", "known_error": "In our tests on CdTe, ZnGeP₂, GaAs and ZnO, whose gaps in r²SCAN are under 1.5 eV, the largest entries were 1.2, 1.2, 1.35 and 3.2 times those measured with infrared light (ZnO's by Zu et al., arXiv:2304.14532), and a smaller entry was far rougher."}, "notes": ["The response has local fields but no excitons, and keeps r²SCAN's own gap, which is about 1.4 eV on its k-mesh, though a mesh can miss the band edges.", "d is half of χ⁽²⁾, in Voigt's notation with x, y and z along a, b and c. Symmetry, and Kleinman's at low frequency, gives the entries that aren't listed, and all change sign in the inverted crystal.", "A powder's d is Kurtz and Perry's root mean square over orientations, which ignores phase matching. The largest d is a size, without its sign.", "The remaining notes are on the crystal's structure and ground state.", "r²SCAN puts Cu's and Ag's filled d levels too high, so such a compound's gap is typically 0.6 to 1.1 eV too narrow, and can close."], "structure": {"cell": {"a": 5.981, "c": 10.79}, "sites": [["Ag", "2a", 0, 0, 0], ["Ag", "2c", 0, 0.5, 0.25], ["Zn", "2b", 0, 0, 0.5], ["Si", "2d", 0, 0.5, 0.75], ["Se", "8g", 0.2096, 0.2645, 0.6295]], "relaxed_in": "r²SCAN", "starting_structure": "a calculated one, made by putting other elements into a structure from the Materials Project or the Crystallography Open Database and relaxing it with the learned potential PET-OMat"}, "values": {"powder_d_pm_per_V": 23.5, "largest_d_with_pump_and_harmonic_polarised_alike_pm_per_V": 32.1, "light_polarised_for_that_d": "at θ = 55° from z and φ = −39° from x", "d_pm_per_V": {"d14": 27.2, "d31": -6.12}, "refractive_indices_for_light_polarised": {"across c": 2.677, "along c": 2.617}, "miller_ratio_pm_per_V": 0.106}, "ground_state": {"method": "r²SCAN", "program": "dft", "energy_above_hull_meV_per_atom": 6, "magnetic_order": "none"}, "notes_on_the_results": {"notes": ["Miller's ratio is the powder's d over the cube of the mean linear susceptibility. The run bounds its own numerical error at 0.45 pm/V in an entry of d."]}, "run_times": {"this_property": ["r²SCAN DFPT Raman tensors and χ⁽²⁾ with their ground state (8 atoms, 4×4×4 k-mesh, 640-point k-mesh for the field's response in a reduced basis): 2.2 h on 16 vCPUs (Intel Xeon)."]}}